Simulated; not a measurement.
{"formula": "RbNaCd2Sb2", "space_group": "P-3m1", "property": "relaxed structure and formation energy", "method": {"name": "r²SCAN+rVV10", "program": "dft"}, "notes": ["A learned potential took the relaxation's first steps, and DFT finished it. No distortion of lower symmetry was looked for, except any that an order of spins or orbitals brings, so the crystal may be unstable against one.", "The hull is built from a list of measured and predicted phases of these elements, in the same method. Most of those were relaxed by a learned potential and then loosely by DFT, which in a few left the potential's cell as it was.", "The formation energy is relative to bcc Rb, bcc Na, hcp Cd and rhombohedral Sb.", "Our list of phases has no other structure of this formula, so none was compared."], "caution": "Some of these results are doubtful; see the notes after them.", "structure": {"cell": {"a": 4.839, "c": 9.008}, "sites": [["Rb", "1a", 0, 0, 0], ["Na", "1b", 0, 0, 0.5], ["Cd", "2d", "1/3", "2/3", 0.3437], ["Sb", "2d", "1/3", "2/3", 0.7212]], "relaxed_in": "r²SCAN+rVV10", "before_relaxation": {"source": "a calculated one from the Alexandria database", "space_group": "P-3m1", "cell": {"a": 4.907, "c": 9.277}, "sites": [["Rb", "1a", 0, 0, 0], ["Na", "1b", 0, 0, 0.5], ["Cd", "2d", "1/3", "2/3", 0.3453], ["Sb", "2d", "1/3", "2/3", 0.7204]]}}, "values": {"formation_energy_eV_per_atom": -0.453, "energy_above_hull_meV_per_atom": 18, "cohesive_energy_eV_per_atom": 2.16, "band_gap_eV": 0.1, "gap_is_direct": false, "least_direct_gap_eV": 0.12, "density_g_per_cm3": 5.24, "volume_Å3_per_atom": 30.44, "magnetic_order": "none", "formation_energy_with_spin_orbit_eV_per_atom": -0.454, "band_gap_with_spin_orbit_eV": 0.0, "states_at_fermi_level_with_spin_orbit_per_eV_per_atom": 0.008, "dimensions_of_bonding": 3, "is_polar": false, "nearest_neighbours_Å": {"Cd–Sb": 2.85, "Na–Cd": 3.13, "Rb–Sb": 3.76}, "neighbours": {"Rb": "6 Sb at 3.76 Å and 6 Cd at 4.17 Å", "Na": "6 Cd at 3.13 Å and 6 Sb at 3.43 Å", "Cd": "4 Sb (3 at 2.85 and 1 at 3.40 Å), 3 Na at 3.13 Å, 3 Cd at 3.97 Å and 3 Rb at 4.17 Å", "Sb": "4 Cd (3 at 2.85 and 1 at 3.40 Å), 3 Na at 3.43 Å and 3 Rb at 3.76 Å"}, "lowest_mixture_of_other_formulas": [{"formula": "NaCdSb", "space_group": "P6_3mc", "share_of_atoms": 0.5, "formation_energy_eV_per_atom": -0.434, "structure_is_from": "our own calculations"}, {"formula": "RbCdSb", "space_group": "P4/nmm", "share_of_atoms": 0.5, "formation_energy_eV_per_atom": -0.508, "structure_is_by_analogy": true}], "energy_above_that_mixture_meV_per_atom": 18}, "notes_on_the_results": {"notes": ["The values with spin–orbit coupling rest on a further run, with no atom moved. All the others leave it out. The states at the Fermi level that it has with the coupling are averaged over about 0.1 eV, and the mesh of k-points doesn't resolve so few.", "With a gap as narrow as this crystal's, r²SCAN+rVV10 can put the wrong valley lowest, as it does in Ge.", "No lower state came from starting with parallel spins.", "The band gap is indirect, from Γ to a point near k = (0, 0, 0.21). At their nearest, the two edges' k-points lie 0.15 Å⁻¹ apart. The least direct gap lies at a point near k = (0, 0, 0.1). Here k is in the reciprocal axes of the conventional cell.", "With spin–orbit coupling it has no gap, as the valence and conduction bands overlap by at least 0.06 eV.", "In r²SCAN+rVV10, a gap as narrow as this crystal's is often half the real one, or less."], "on_the_method": {"known_error": "On compounds with a large volume per atom in our tests, it missed measured formation enthalpies by 0.06 eV per atom and volumes by 1.7% on average. Its competing phases and elements may have used any of our builds. Put on one zero, their energies agreed within 0.13 meV per atom in nine of ten, but about one magnetic run in fifty ended in another state."}}, "run_times": {"relaxation_and_ground_state": ["The learned potential PET-MAD, first guess at the structure, which DFT may not use (6 atoms): 11 s on 4 vCPUs (Intel Xeon).", "r²SCAN+rVV10 single point, 7 runs (6 atoms): from 8 s (196 k-points) to 20 s (576 k-points) on 4 vCPUs (Intel Xeon), summing to 94 s.", "r²SCAN+rVV10 relaxation (6 atoms, 243 k-points, 5 steps): 4 s on 16 vCPUs (AMD EPYC).", "r²SCAN+rVV10 single point with band energies (6 atoms, 288 k-points, bands at 161 k-points): 4 s on 16 vCPUs (AMD EPYC).", "r²SCAN+rVV10 single point with band energies, 2 runs (6 atoms, 288 k-points): 9 s (bands at 15 k-points) and 9 s (bands at 6 k-points) on 4 vCPUs (Intel Xeon).", "r²SCAN+rVV10+SOC single point with band energies (6 atoms, 196 k-points, bands at 10 k-points): 8 s on 16 vCPUs (Intel Xeon).", "r²SCAN+rVV10+SOC single point with density of states (6 atoms, 144 k-points, 1,152-point k-mesh for the density of states): 40 s on 16 vCPUs (Intel Xeon).", "Together these used 23 vCPU-minutes."]}}